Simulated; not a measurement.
{"formula": "Cs2SbBr5Cl", "space_group": "I4mm", "property": "relaxed structure and formation energy", "method": {"name": "r²SCAN+rVV10", "program": "dft"}, "notes": ["A learned potential took the relaxation's first steps, and DFT finished it. No distortion of lower symmetry was looked for, except any that an order of spins or orbitals brings, so the crystal may be unstable against one.", "The values with spin–orbit coupling rest on a further run, with no atom moved. All the others leave it out.", "The hull is built from a list of measured and predicted phases of these elements, in the same method. Most of those were relaxed by a learned potential and then loosely by DFT, which in a few left the potential's cell as it was.", "The states at the Fermi level are averaged over about 0.1 eV.", "A label such as Br1 counts that element's sites, in the structure's order.", "The formation energy is relative to bcc Cs, rhombohedral Sb, solid Br₂ and Cl₂ molecules.", "Our list of phases has no other structure of this formula, so none was compared."], "caution": "Some of these results are doubtful; see the notes after them.", "structure": {"cell": {"a": 7.558, "c": 10.76}, "sites": [["Cs", "4b", 0, 0.5, 0], ["Sb", "2a", 0, 0, 0.25], ["Br", "2a", 0, 0, -0.0011], ["Br", "8c", 0.2513, 0.2513, 0.2503], ["Cl", "2a", 0, 0, 0.4849]], "relaxed_in": "r²SCAN+rVV10", "before_relaxation": {"source": "a calculated one from the Alexandria database", "space_group": "I4mm", "cell": {"a": 7.855, "c": 11.277}, "sites": [["Cs", "4b", 0, 0.5, 0], ["Sb", "2a", 0, 0, 0.25], ["Br", "2a", 0, 0, 0.0071], ["Br", "8c", 0.2445, 0.2445, 0.2508], ["Cl", "2a", 0, 0, 0.4755]]}}, "values": {"formation_energy_eV_per_atom": -1.386, "energy_above_hull_meV_per_atom": 2, "cohesive_energy_eV_per_atom": 2.84, "band_gap_eV": 0.0, "states_at_fermi_level_per_eV_per_atom": 0.4, "unenhanced_sommerfeld_coefficient_mJ_per_K2_per_mol_of_atoms": 0.94, "density_g_per_cm3": 4.44, "volume_Å3_per_atom": 34.15, "magnetic_order": "none", "list_of_orders": [{"order": "parallel spins", "energy_meV_per_magnetic_atom": -1.0}, {"order": "no moments", "energy_meV_per_magnetic_atom": 0}], "formation_energy_with_spin_orbit_eV_per_atom": -1.382, "band_gap_with_spin_orbit_eV": 0.0, "states_at_fermi_level_with_spin_orbit_per_eV_per_atom": 0.41, "dimensions_of_bonding": 3, "is_polar": true, "nearest_neighbours_Å": {"Sb–Cl": 2.53, "Sb–Br": 2.69, "Cs–Br": 3.78}, "neighbours": {"Cs": "10 Br (2 at 3.78 and 8 at 3.79 Å) and 2 Cl at 3.78 Å [CsBr₁₀Cl₂ cuboctahedron]", "Sb": "1 Cl at 2.53 Å and 5 Br (4 at 2.69 and 1 at 2.70 Å) [SbClBr₅ octahedron]", "Br1": "1 Sb at 2.70 Å and 4 Cs at 3.78 Å", "Br2": "1 Sb at 2.69 Å and 4 Cs at 3.79 Å", "Cl": "1 Sb at 2.53 Å and 4 Cs at 3.78 Å"}, "lowest_mixture_of_other_formulas": [{"formula": "Cs2SbBr6", "space_group": "Fm-3m", "share_of_atoms": 0.833, "formation_energy_eV_per_atom": -1.326, "structure_is_from": "the Materials Project"}, {"formula": "Cs2SbCl6", "space_group": "I4_1/amd", "share_of_atoms": 0.167, "formation_energy_eV_per_atom": -1.7, "structure_is_from": "the Materials Project"}], "energy_above_that_mixture_meV_per_atom": 2}, "notes_on_the_results": {"notes": ["The relaxed crystal is itself among the listed phases, one from Alexandria.", "This is the lowest state found from five collinear starts. The list's distances and energies, per Sb or Br or Cl atom, are from rougher runs with fewer k-points, on the structure relaxed from parallel spins. With the two compared states relaxed and with the full k-points, none of them keeps its moments.", "By the formula's charges, its Sb has a partly filled s shell, so in the real crystal those ions may split into two valences and open a gap. In our tests BaBiO₃, SrBiO₃ and BiO₂ were metals with one Bi site, but had gaps in lower forms with two."], "on_the_method": {"known_error": "On compounds with a large volume per atom in our tests, it missed measured formation enthalpies by 0.06 eV per atom and volumes by 1.7% on average. Its competing phases and elements may have used any of our builds. Put on one zero, their energies agreed within 0.13 meV per atom in nine of ten, but about one magnetic run in fifty ended in another state."}}, "run_times": {"relaxation_and_ground_state": ["The learned potential PET-MAD, first guess at the structure, which DFT may not use (9 atoms): 17 s on 4 vCPUs (AMD EPYC).", "r²SCAN+rVV10 single point, 7 runs: from 11 s (9 atoms, 75 k-points, light settings) to 28 s (18 atoms, 32 k-points, spin-polarised, light settings) on 4 vCPUs (Intel Xeon), summing to 2.1 min.", "r²SCAN+rVV10 single point, 4 runs (spin-polarised): from 14 s (9 atoms, 7×7×7 k-mesh) to 18 s (18 atoms, 32 k-points, light settings) on 16 vCPUs (Intel Xeon), summing to 64 s.", "r²SCAN+rVV10 relaxation (9 atoms, 5×5×5 k-mesh, 6 steps): 18 s on 16 vCPUs (Intel Xeon).", "r²SCAN+rVV10 single point with band energies (9 atoms, 144 k-points, bands at 94 k-points): 8 s on 16 vCPUs (AMD EPYC).", "r²SCAN+rVV10 single point with density of states (9 atoms, 75 k-points, 600-point k-mesh for the density of states): 12 s on 16 vCPUs (Intel Xeon).", "r²SCAN+rVV10+SOC single point with density of states (9 atoms, 75 k-points, 600-point k-mesh for the density of states): 27 s on 16 vCPUs (Intel Xeon).", "Together these used 44 vCPU-minutes."]}}